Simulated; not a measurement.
{"formula": "BaHf(PO4)2", "space_group": "P-3m1", "property": "effective masses", "method": {"name": "r²SCAN without spin–orbit coupling or phonons, as the bare bands' conductivity masses, averaged over each edge's carriers at 300 K", "program": "The DFT code and BoltzTraP2 26.3.1", "known_error": "We have no test on bands as narrow as its holes', whose masses depend strongly on the functional, and whose real carriers often hop as small polarons, while in our tests the electrons' masses of 12 semiconductors were 8% off HSE06's."}, "notes": ["A carrier's mass is the harmonic mean over directions.", "The distance to the next band is the least at one k-point, among the states within 0.1 eV of the edge.", "The remaining notes are on the crystal's structure and ground state.", "The gap in r²SCAN is typically 20 to 30% too narrow, by our tests."], "values": {"electron_mass_mₑ": 0.8, "electron_masses_by_direction_mₑ": {"in the ab plane": 0.66, "along c": 1.4}, "electron_density_of_states_mass_mₑ": 0.81, "effective_density_of_conduction_states_at_300_K_per_cm3": 1.8e+19, "conduction_bottom_at": "Γ", "distance_to_the_next_conduction_band_eV": 0.64, "hole_mass_mₑ": 6.4, "hole_masses_by_direction_mₑ": {"in the ab plane": 8.0, "along c": 4.7}, "hole_density_of_states_mass_mₑ": 15, "effective_density_of_valence_states_at_300_K_per_cm3": 1.4e+21, "valence_top_at": "K", "distance_to_the_next_valence_band_eV": 0.0}, "structure": {"cell": {"a": 5.263, "c": 7.517}, "sites": [["Ba", "1a", 0, 0, 0], ["Hf", "1b", 0, 0, 0.5], ["P", "2d", "1/3", "2/3", 0.256], ["O", "2d", "1/3", "2/3", 0.0559], ["O", "6i", 0.1752, 0.8248, 0.3292]], "relaxed_in": "r²SCAN", "starting_structure": "a calculated one from the Materials Cloud three-dimensional crystals database, as copied in the data set Massive Atomic Diversity"}, "ground_state": {"method": "r²SCAN", "program": "dft", "energy_above_hull_meV_per_atom": 8, "magnetic_order": "none"}, "notes_on_the_results": {"notes": ["The remaining notes are on the crystal's structure and ground state.", "The crystal lies 8 meV per atom above another structure of this formula, one from the Materials Project in space group C2/m."]}, "run_times": {"this_property": ["r²SCAN single point with band energies, 2 runs (12 atoms, 75 k-points): 12 s (bands at 48 k-points) and 14 s (bands at 50 k-points) on 4 vCPUs (AMD EPYC).", "r²SCAN single point with band energies, 3 runs (12 atoms, 75 k-points): from 7 s to 19 s (both of those: bands at 320 k-points) on 16 vCPUs (AMD EPYC), summing to 34 s.", "BoltzTraP2, band interpolation and Boltzmann transport (12 atoms, 7 bands, 329 irreducible k-points): 8 s on 4 vCPUs (AMD EPYC).", "Together these used 11 vCPU-minutes."]}}